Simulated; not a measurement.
{"title": "A matched pair for the selective deposition of Ru: RuO₄, with HexSH as the inhibitor, on Ru(0001) and on SiOCH", "precursor": "RuO₄ [ruthenium tetroxide]", "inhibitor": "HexSH [hexanethiol]", "co-reactant": "H₂ [hydrogen]", "series": ["Selective deposition: RuO₄ [ruthenium tetroxide], after each inhibitor, on two surfaces. The first is bare Ru(0001), and the second is methylated amorphous SiO₂ (a model of SiOCH), with 2.8 Si–CH₃ and 1.4 OH per nm²"], "method": "Plane-wave PAW DFT, on periodic slabs. Learned potentials quenched any glass and proposed the poses and paths, and r²SCAN+rVV10 refined the lowest, so it gives the structures, bond lengths and charges. The other functionals' energies are single points on those structures, with hybrids only where the slab has a gap. A lower pose or path may exist, and only a few sorts of first reaction were searched. On a layer those were up to three sorts at what is left of the surface, and one attack on the inhibitor.", "known_errors": "Such calculations failed our test of whether they predict a measured selectivity. A kinetic rule, which we fixed beforehand, turned their energies into a call of growth on one surface, on the other, or with no selectivity. It was right for 22 of 50 published cases (44%), where always saying “no selectivity” is right for 25. Of the 25 selective cases it got 6 and had 3 backwards, and it called 9 of the other 25 selective. Where all the functionals agreed it was right for 19 of 38. On 24 further cases it got 11, as does that same guess. This tests the slabs, the energies and that rule together, and says nothing of any one energy's accuracy. The simpler comparisons of rates that are given here weren't tested themselves, and neither they nor the methods' agreement should be read as a forecast of whether or where a film grows. Each surface is one small, ideal patch, which is taken to stay as it is. A rate is that of the most reactive site that was found, however scarce, so a face with few such sites can seem as reactive as one with many. Steps, grain boundaries, dirt, later reactions, the precursor's decomposition in the gas and the growth of nuclei are left out, so a ratio of first steps' rates isn't a film's selectivity. This method's transition states missed our check against measurements: r²SCAN+rVV10 put 18 of 19, mostly of small molecules on silicon and metals, lower against the gas than experiments do, and was off by 0.38 eV on average (76% of their mean size, or 3.7 decades in a rate at 250 °C), and rev-vdW-DF2 by 0.30 eV (59%). A second check judged r²SCAN+rVV10's mean errors by pass marks that we fixed beforehand. Its measurements are mostly of small molecules, and its desorptions mostly of weakly bound ones, near 200 K. The 55 free-energy barriers to desorption from metals were 22% off, mostly too high, which passes, but is no better than guessing one value for all (rev-vdW-DF2 was 30% off, mostly too low, and misses). Without Au and Ag r²SCAN+rVV10's error is 32%, which would miss. The 31 on bare oxides and graphite were 18% off, which passes (rev-vdW-DF2 was 29% off, and misses). The 20 prefactors of desorption were 1.5 decades off, mostly too high, which only just passes, but is no better than guessing one value for all. The 16 free-energy barriers to a first reaction on metals were 26% off, mostly too low, which misses (rev-vdW-DF2 was 26% off, mostly too low, and misses). The 14 free-energy barriers to a layer's decomposition on metals were 51% off, mostly too high, which misses, and is no better than guessing one value for all (rev-vdW-DF2 was 50% off, and misses). The worst was four times too high, in a perfect layer that left its fragments no free site, and 3 more layers gave no value. The 10 chances that a precursor reacts at a collision were 4.2 decades off, too high in 8, which misses, and is no better than guessing one value for all (rev-vdW-DF2 was 4.0 decades off, too high in 8, and misses). About half of those references are our estimates from the dose that saturates a face, whereas the calculation is for its best site. The 12 chances that H₂ or CH₄ reacts at a collision with a metal were 1.6 decades off, too high in 12, which passes (rev-vdW-DF2 was 1.0 decades off, too high in 10, and passes). The 43 full layers' densities were 27% off, which misses. On metals the outcome was right for 42 of 43 molecules that react on heating, and 18 of 27 that leave whole, which misses. Another 5 of its slowest cases hadn't ended. No rate was checked for a precursor of Mo, Ru or Hf, on a native oxide, or for any precursor on a layer. The SiOCH slab may not be in its lowest form. ", "definitions": "Energies are electronic ones, in eV, with no zero-point term. A binding energy, a top and a reaction energy count from the surface and the molecule apart, and are negative where they lie lower. A reaction's top is its highest saddle, or what stands in for one, and its products may lie higher still. Its barrier is that top above the whole molecule's bound state, as it's given. No barrier was searched between that state and the gas or a path's start, so the desorption barrier is taken as the binding's size. A reaction's values are those of the site where its path was followed, and its product may lie lower at another. A table of the fastest reaction's rates takes each method's own fastest at each temperature. But on a layer each reaction's way in from the gas was followed too, and gives the top where it's the harder step. A layer's loss counts from the intact layer, with any co-reactant apart. It's that of one of the better-held molecules, so a weaker one may go sooner, and the last ones later. A method that has no value for it is given r²SCAN+rVV10's in the fates. Those and the uptakes are a freshly dosed layer's, before any co-reactant. A star marks what is bound to the surface, and ·H a molecule or ligand that has taken up a hydrogen.", "rates": {"about": "Rates are by transition-state theory, from each named method's energies on r²SCAN+rVV10's structures, with a value for each temperature. The spread is the range of the methods' logarithms. rev-vdW-DF2 and optB88-vdW are close kin, so their agreement shows little. Gases are ideal, with their translation, rigid rotation, symmetry number and spin. Calculated vibrations are r²SCAN+rVV10's harmonic ones, of the whole molecule and of the surface's light atoms that it engages. A small imaginary one counts as real, and any under 50 cm⁻¹ is raised to that. Vibrations from the clean face are r²SCAN+rVV10's harmonic ones for the same sort of state without the inhibitor, so they leave out any entropy that crowding takes. Estimated vibrations come from a rule of ours, which turns a gas's rigid motions into soft vibrations and is fitted to calculated ones, so their prefactors are only typical ones. On 919 calculated states, most of them outside that fit, it misses the free energy's thermal part by 12% on average (about 13-fold in a rate at 280 °C), and by far more with bulky ligands, so it's shifted to match a like calculated state where there is one. Every site is taken to cover 0.2 nm², to match the calculated one, to ignore its neighbours and to trap each molecule that strikes it while it's empty. Desorption follows from that by detailed balance. “At once” marks a constant over kT/h, about 10¹³ s⁻¹, where this theory fails and no spread is given. A reaction's rate is how fast an unreacted site is converted for good, if that were its only reaction. A product can fall back until its by-product leaves, or until a further step uses it up, which is assumed to take a second. Only the time that a site spends unreacted is counted, so a rate can exceed that step's. A reaction with no barrier, whose product lies below the bound molecule, is taken straight from the gas, with no wait as that molecule, so its rate is an upper limit. A layer's group that leaves as a molecule counts as lost only once it's in the gas. An H atom that splits off an arriving molecule on a metal is assumed not to return. The rate includes the wait for a molecule, so it can't exceed the collisions, and methods that all reach that limit may still differ on the barrier. Tunnelling, other conformers and a weakly bound molecule's free gliding are left out, so the spread isn't the whole error. These are single steps on an ideal face, and not rates of growth.", "celsius": [150, 250, 350], "pressures_Pa": {"precursor": 10, "inhibitor": 100, "co-reactant": 100}}, "surfaces": {"Ru(0001)": {"is": "bare Ru(0001)", "work_function_eV": {"r²SCAN+rVV10": 5.15}}, "SiOCH": {"is": "methylated amorphous SiO₂ (a model of SiOCH), with 2.8 Si–CH₃ and 1.4 OH per nm²", "note": "This is one patch of 1.5 nm² of one glass, whose sites differ from each other and from other patches'. It has strained small rings, and hollows about 5 Å deep. Its methyls are all on top, where a real low-k film also has them inside, and often pores.", "slab's_band_edges_from_the_vacuum_eV": {"r²SCAN+rVV10": {"highest_filled": -7.73, "lowest_empty": -1.43}, "HSE06-D3(BJ)": {"highest_filled": -8.57, "lowest_empty": -1.24}}}}, "precursor_on_the_clean_surfaces": {"Ru(0001)": {"cell": "1.01 nm², 64 atoms before the gas, 3×3 k-points and 540 eV", "doubts": ["Some of these results are doubtful; see the notes after them."], "whole_molecule": {"held_by": "9 bonds between its O and the face's Ru and 1 bond between its Ru and the face's Ru", "shortest_distances_Å": {"its O to the face's Ru": 2.13, "its Ru to the face's Ru": 2.78}, "its_most_stretched_bond": "Ru–O, by 17%", "bader_charge_of_the_bound_molecule_e": -1.9, "binding_energy_eV": {"r²SCAN+rVV10": -4.76, "rev-vdW-DF2": -4.09, "optB88-vdW": -4.15, "spread": "0.67 eV (14%)"}, "vibrations": "calculated", "desorption": {"log10_prefactor_per_second_at_250_C": 16.8, "log10_rate_constant_per_second": {"r²SCAN+rVV10": [-39.2, -28.5, -21.2], "rev-vdW-DF2": [-31.1, -21.9, -15.7], "optB88-vdW": [-31.9, -22.5, -16.2], "spread": [8.1, 6.6, 5.5]}}}, "fastest_reaction_by_r²SCAN+rVV10_at_250_C": {"equation": "RuO₄ → RuO₃* + O*", "doubts": ["Some of these results are doubtful; see the notes after them."], "sort": "scission of its Ru–O bond", "lengths_at_its_top_Å": {"Ru–O, parting": 2.31}, "bader_charge_of_the_gas's_atoms_at_its_end_e": -2.4, "reaction_energy_eV": {"r²SCAN+rVV10": -5.64, "rev-vdW-DF2": -4.83, "optB88-vdW": -4.86, "spread": "0.81 eV (14%)"}, "vibrations": "calculated", "notes_on_the_results": {"doubts": ["One of its bonds parts where no saddle was located, so its saddle is that of another stage.", "Its reaction energy is that of a lower form of the product, to which no way was calculated."]}}, "notes_on_the_results": {"doubts": ["The search for poses also met a reacted state (RuO₄ → RuO₂* + O* + O*) at about -6.7 eV in r²SCAN+rVV10, below the bound molecule and every product on the surface that is given. No path to it is given, so the molecule may be held more firmly than these values and rates suggest.", "One of its paths starts from a minimum at about -5.3 eV in r²SCAN+rVV10, which lies below the bound molecule but wasn't counted as whole. A molecule that settles there is held more firmly, and may face higher barriers, than is given."]}}, "SiOCH": {"cell": "1.45 nm², 109 atoms before the gas, 1×1 k-points and 540 eV", "doubts": ["Some of these results are doubtful; see the notes after them."], "whole_molecule": {"held_by": "1 hydrogen bond between its O and the face's H", "shortest_distances_Å": {"its O to the face's H": 2.04}, "bader_charge_of_the_bound_molecule_e": -0.03, "binding_energy_eV": {"r²SCAN+rVV10": -0.6, "rev-vdW-DF2": -0.48, "optB88-vdW": -0.69, "HSE06-D3(BJ)": -0.7, "ωB97M-V": -0.58, "spread": "0.22 eV (37%)"}, "vibrations": "calculated", "desorption": {"log10_prefactor_per_second_at_250_C": 15.4, "log10_rate_constant_per_second": {"r²SCAN+rVV10": [9.5, 10.7, 11.4], "rev-vdW-DF2": [11.0, 11.9, 12.5], "optB88-vdW": [8.5, 9.8, 10.7], "HSE06-D3(BJ)": [8.4, 9.8, 10.6], "ωB97M-V": [9.8, 10.9, 11.6], "spread": [2.6, 2.1, 1.9]}}}, "fastest_reaction_by_r²SCAN+rVV10_at_250_C": {"equation": "C–H* + RuO₄ → C–(RuO₄·H)*", "doubts": ["Some of these results are doubtful; see the notes after them."], "sort": "addition of the face's C–H to two of its oxo ligands", "lengths_at_its_top_Å": {"C–H, parting": 1.49, "H–O, forming": 1.12, "O–C, forming": 2.27}, "bader_charge_of_the_gas's_atoms_at_its_end_e": -1.21, "reaction_energy_eV": {"r²SCAN+rVV10": -1.36, "rev-vdW-DF2": -1.07, "optB88-vdW": -1.23, "HSE06-D3(BJ)": -2.16, "ωB97M-V": -2.54, "spread": "1.47 eV (108%)"}, "vibrations": "calculated", "log10_prefactor_per_second_at_250_C": 11.5, "notes_on_the_results": {"doubts": ["Its reaction energy is that of a lower form of the product, to which no way was calculated."]}}, "other_reactions": [{"equation": "O–H* + RuO₄ → O–RuO₃(OH)*", "r²SCAN+rVV10": {"reaction_energy_eV": 0.54}, "notes_on_the_results": {"doubts": ["At 250 °C its product mostly falls back."]}}], "notes_on_the_results": {"doubts": ["The search for poses also met a reacted state at about -1.7 eV in r²SCAN+rVV10, below the bound molecule and every product on the surface that is given. No path to it is given, so the molecule may be held more firmly than these values and rates suggest."]}}}, "inhibitor_on_the_clean_surfaces": {"Ru(0001)": {"cell": "1.01 nm², 64 atoms before the gas, 3×3 k-points and 510 eV", "whole_molecule": {"held_by": "2 bonds between its S and the face's Ru", "shortest_distances_Å": {"its S to the face's Ru": 2.3}, "bader_charge_of_the_bound_molecule_e": -0.03, "binding_energy_eV": {"r²SCAN+rVV10": -2.33, "rev-vdW-DF2": -1.97, "optB88-vdW": -1.95, "spread": "0.38 eV (16%)"}, "vibrations": "calculated", "desorption": {"log10_prefactor_per_second_at_250_C": 18.7, "log10_rate_constant_per_second": {"r²SCAN+rVV10": [-8.6, -3.4, 0.1], "rev-vdW-DF2": [-4.4, 0.0, 3.0], "optB88-vdW": [-4.2, 0.2, 3.2], "spread": [4.4, 3.6, 3.1]}}}, "fastest_reaction_by_r²SCAN+rVV10_at_250_C": {"equation": "HexSH → C₆H₁₃S* + H*", "doubts": ["Some of these results are doubtful; see the notes after them."], "sort": "a reaction in which its S–H bond parts", "bader_charge_of_the_gas's_atoms_at_its_end_e": -0.56, "reaction_energy_eV": {"r²SCAN+rVV10": -3.76, "rev-vdW-DF2": -3.3, "optB88-vdW": -3.22, "spread": "0.54 eV (14%)"}, "vibrations": "calculated", "notes_on_the_results": {"doubts": ["No barrier was found on the path to its product, so its rate is an upper limit."]}}, "other_reactions": [{"equation": "HexSH → C₆H₁₃S* + H*, by S–H scission", "doubts": ["Some of these results are doubtful; see the notes after them."], "r²SCAN+rVV10": {"reaction_energy_eV": -3.78}, "notes_on_the_results": {"doubts": ["Another proposed path, which might be lower, came to nothing in DFT."]}}, {"equation": "HexSH → C₆H₁₃S* + H*, by C–H scission", "doubts": ["Some of these results are doubtful; see the notes after them."], "r²SCAN+rVV10": {"reaction_energy_eV": -2.64}, "notes_on_the_results": {"doubts": ["Another proposed path, which might be lower, came to nothing in DFT.", "Its reaction energy is that of a lower form of the product, to which no way was calculated."]}}]}, "SiOCH": {"cell": "1.45 nm², 109 atoms before the gas, 1×1 k-points and 540 eV", "whole_molecule": {"held_by": "1 hydrogen bond between its S and the face's H", "shortest_distances_Å": {"its S to the face's H": 2.24}, "bader_charge_of_the_bound_molecule_e": 0.05, "binding_energy_eV": {"r²SCAN+rVV10": -0.87, "rev-vdW-DF2": -0.82, "optB88-vdW": -1.12, "HSE06-D3(BJ)": -0.99, "ωB97M-V": -0.92, "spread": "0.30 eV (34%)"}, "vibrations": "calculated", "desorption": {"log10_prefactor_per_second_at_250_C": 17.7, "log10_rate_constant_per_second": {"r²SCAN+rVV10": [8.7, 10.4, 11.6], "rev-vdW-DF2": [9.3, 11.0, 12.0], "optB88-vdW": [5.7, 8.0, 9.5], "HSE06-D3(BJ)": [7.3, 9.3, 10.6], "ωB97M-V": [8.1, 9.9, 11.2], "spread": [3.6, 3.0, 2.5]}}}, "fastest_reaction_by_r²SCAN+rVV10_at_250_C": {"equation": "OH* + HexSH → C₆H₁₃S* + H₂O", "sort": "condensation of its S–H with the face's O–H group", "lengths_at_its_top_Å": {"S–H, parting": 1.77, "Si–O, parting": 1.81, "H–O, forming": 1.11, "Si–S, forming": 2.39}, "reaction_energy_with_the_by_product_in_the_gas_eV": {"r²SCAN+rVV10": 0.29, "rev-vdW-DF2": 0.25, "optB88-vdW": 0.12, "HSE06-D3(BJ)": 0.11, "ωB97M-V": 0.24, "spread": "0.18 eV (62%)"}, "the_same_with_the_product_settled_to_a_lower_form_which_the_rates_do_not_use_eV": {"r²SCAN+rVV10": 0.06, "rev-vdW-DF2": 0.02, "optB88-vdW": -0.19, "HSE06-D3(BJ)": -0.16, "ωB97M-V": -0.03, "spread": "0.25 eV"}, "desorption_barrier_of_the_by_product_eV": {"r²SCAN+rVV10": 0.37, "rev-vdW-DF2": 0.33, "optB88-vdW": 0.4, "HSE06-D3(BJ)": 0.35, "ωB97M-V": 0.34, "spread": "0.07 eV (19%)"}, "vibrations": "calculated", "log10_prefactor_per_second_at_250_C": 11.9}, "other_reactions": [{"equation": "HexSH → C₆H₁₃S* + H*, by S–H scission, opening one of the face's Si–O bonds", "r²SCAN+rVV10": {"reaction_energy_eV": 0.94}, "notes_on_the_results": {"doubts": ["At 250 °C its product mostly falls back."]}}]}}, "inhibitor_layers": {"Ru(0001)": {"form": "a layer of C₆H₁₃S from HexSH, held by S–Ru bonds (HexSH → C₆H₁₃S* + ½ H₂)", "molecules_in_the_cell": 9, "molecules_per_nm2": 5.7, "height_Å": 10.6, "bonds_to_the_face": {"S–Ru": {"for_each_molecule": 2.9, "mean_Å": 2.37}}, "share_of_the_face_hidden_from_above": 0.99, "widest_opening_from_above_Å": 0.4, "widest_opening_with_one_missing_Å": 1.2, "energy_of_adding_the_first_eV": {"r²SCAN+rVV10": -3.2, "rev-vdW-DF2": -2.84, "optB88-vdW": -2.82, "spread": "0.38 eV (12%)"}, "loss_by_heat": {"equation": "C₆H₁₃S* → C₆H₁₃* + S*", "doubts": ["Some of these results are doubtful; see the notes after them."], "reaction_energy_eV": {"r²SCAN+rVV10": 0.09, "rev-vdW-DF2": 0.09, "optB88-vdW": 0.12, "spread": "0.03 eV"}, "vibrations": "calculated and estimated", "log10_rate_of_crossing_its_top_per_molecule_per_second": {"r²SCAN+rVV10": [4.2, 5.9, 7.1], "rev-vdW-DF2": [5.6, 7.0, 8.0], "optB88-vdW": [5.7, 7.2, 8.1], "spread": [1.5, 1.3, 1.0]}, "notes_on_the_results": {"doubts": ["By r²SCAN+rVV10 at 250 °C its product mostly falls back, so its rate of crossing is an upper limit on its decomposing by this path.", "In C₆H₁₃S* → C₆H₁₃* + S* nothing was followed to the gas. Its products were reached by no joined path, and may still lie far above their lowest places. So the molecule may decompose nearly as fast as it crosses that top.", "Its reaction energy is that of a lower form of the product, to which no way was calculated.", "The layer is crowded, in that its weakest molecule gains 0.8 eV less than a lone one in r²SCAN+rVV10. Any one molecule's loss can relieve that, so a fast loss may only thin the layer."]}}, "loss_by_H₂": {"equation": "C₆H₁₃S* + H₂ → HexSH + H*", "doubts": ["Some of these results are doubtful; see the notes after them."], "note": "In r²SCAN+rVV10 its top is crossed far faster than this, and the rate is set by the escape of what leaves.", "reaction_energy_with_the_by_product_adsorbed_eV": {"r²SCAN+rVV10": 0.8, "rev-vdW-DF2": 0.85, "optB88-vdW": 0.88, "spread": "0.08 eV (10%)"}, "reaction_energy_with_the_by_product_in_the_gas_eV": {"r²SCAN+rVV10": 2.2, "rev-vdW-DF2": 2.04, "optB88-vdW": 2.35, "spread": "0.31 eV (14%)"}, "the_same_with_the_product_settled_to_a_lower_form_which_the_rates_do_not_use_eV": {"r²SCAN+rVV10": 2.05, "rev-vdW-DF2": 1.91, "optB88-vdW": 2.22, "spread": "0.31 eV (15%)"}, "vibrations": "calculated", "notes_on_the_results": {"doubts": ["Another proposed path, which might be lower, came to nothing in DFT.", "A stretch of its way has no located saddle, and a higher one may lie there.", "This is of H₂'s binding. No bound state of the whole molecule was found.", "The layer is crowded, in that its weakest molecule gains 0.8 eV less than a lone one in r²SCAN+rVV10. Any one molecule's loss can relieve that, so a fast loss may only thin the layer."]}}}, "SiOCH": {"no_layer": "No layer was built, since by r²SCAN+rVV10 the whole molecule leaves within a second even at 100 °C, and no reaction that was found would leave a lasting product within an hour at 1 kPa and up to 400 °C."}}, "precursor_on_a_full_layer": {"Ru(0001)": {"note": "These take the layer as given, though r²SCAN+rVV10 doesn't show it to stay at 150 or 250 or 350 °C.", "cell": "1.57 nm², with 280 atoms in the slab and its layer, 2×2 k-points and a cutoff of 540 eV", "doubts": ["Some of these results are doubtful; see the notes after them."], "whole_molecule": {"held_by": "the charge that it has traded with the surface, with no bond or hydrogen bond, going by distances", "shortest_distances_Å": {"its O to an inhibitor's H": 2.4}, "height_of_its_Ru_above_the_undisturbed_layer's_highest_heavy_atom_Å": 1.8, "bader_charge_of_the_bound_molecule_e": -0.49, "binding_energy_eV": {"r²SCAN+rVV10": -1.12, "rev-vdW-DF2": -0.94, "optB88-vdW": -1.11, "spread": "0.18 eV (16%)"}, "vibrations": "estimated", "desorption": {"log10_prefactor_per_second_at_250_C": 15.4, "log10_rate_constant_per_second": {"r²SCAN+rVV10": [3.4, 5.7, 7.2], "rev-vdW-DF2": [5.5, 7.4, 8.7], "optB88-vdW": [3.4, 5.8, 7.3], "spread": [2.1, 1.7, 1.5]}}}, "other_reactions": [{"doubts": ["Some of these results are doubtful; see the notes after them."], "r²SCAN+rVV10": {"reaction_energy_eV": -3.62}, "notes_on_the_results": {"doubts": ["Its top is a constrained structure, and no saddle.", "Its top is a structure with the whole precursor held where its way in between the inhibitors was hardest in the learned potential. That top, and so the barrier, are those of getting in between the inhibitors, and not of the change in bonds.", "The search moved inhibitors by up to 1.5 Å across the face, and the energies include that. No barrier to those moves was calculated, so the layer may block more than this shows.", "Other bonds changed too, or an inhibitor was pushed up, and the energies include that."]}}], "notes_on_the_results": {"doubts": ["The bound precursor is partly or wholly an ion, with no bond to the face or the layer. Such ions repel, so this binding holds only for about one to a cell, and doesn't show that they would fill the sites. No hybrid checked that transfer of charge, which semilocal functionals tend to overstate."]}}}, "precursor_on_a_layer_with_one_molecule_missing": {"Ru(0001)": {"note": "These take the layer as given, though r²SCAN+rVV10 doesn't show it to stay at 150 or 250 or 350 °C.", "cell": "1.57 nm², with 260 atoms in the slab and its layer, 2×2 k-points and a cutoff of 540 eV", "not_searched": ["No further reaction was searched, since in the learned potential the precursor reacts freely with the face itself."], "whole_molecule": {"held_by": "bonding of its O to the face's Ru and bonding of its Ru to the face's Ru", "shortest_distances_Å": {"its O to the face's Ru": 1.96}, "height_of_its_Ru_above_the_undisturbed_layer's_highest_heavy_atom_Å": -6.9, "bader_charge_of_the_bound_molecule_e": -1.76, "binding_energy_eV": {"r²SCAN+rVV10": -4.23, "rev-vdW-DF2": -3.62, "optB88-vdW": -3.74, "spread": "0.61 eV (14%)"}, "vibrations": "estimated", "desorption": {"log10_prefactor_per_second_at_250_C": 17.7, "log10_rate_constant_per_second": {"r²SCAN+rVV10": [-32.5, -22.9, -16.4], "rev-vdW-DF2": [-25.2, -17.0, -11.5], "optB88-vdW": [-26.6, -18.1, -12.4], "spread": [7.3, 5.9, 4.9]}}}, "fastest_reaction_by_r²SCAN+rVV10_at_250_C": {"equation": "RuO₄ → its products* (Ru–O parted)", "doubts": ["Some of these results are doubtful; see the notes after them."], "sort": "the reaction of a pose as DFT relaxed it", "reaction_energy_eV": {"r²SCAN+rVV10": -5.0, "rev-vdW-DF2": -4.28, "optB88-vdW": -4.32, "spread": "0.72 eV (14%)"}, "vibrations": "estimated", "notes_on_the_results": {"doubts": ["No barrier was found on the path to its product, so its rate is an upper limit.", "That nothing hinders its way from the gas is the learned potential's finding alone."]}}, "other_reactions": [{"equation": "RuO₄ → RuO₃* + O*", "doubts": ["Some of these results are doubtful; see the notes after them."], "r²SCAN+rVV10": {"reaction_energy_eV": -4.53}, "notes_on_the_results": {"doubts": ["At 250 °C its product mostly falls back.", "Its saddle wasn't followed down to the reactants and the products."]}}]}}, "comparison": {"about": "These are calculated steps on ideal slabs, and no forecast of whether or where a film grows, even where the methods agree. A rule that we built on such steps called 22 of 50 published cases of selective deposition rightly (44%), where always saying “no selectivity” gets 25. What follows comes from the same states as the rates above. The precursor's uptake is how often an empty site gains it for at least a second. Where the bound molecule stays that long, every collision is assumed to count, less any that a calculated saddle before that state turns back. Otherwise it's the collisions times the chance of its likeliest reaction that leaves its central atom there. It has a range where a product can fall back or carry that atom off, or where the whole molecule, if it ignored its neighbours, would fill most sites but leaves within a second, as the further step that uses that state up takes a second or no time. Where r²SCAN+rVV10 has a by-product leave within that second, its calculated exit is the further step, and gives no range. By our own criterion the inhibitor stays where a lone molecule takes the layer's form within 100 s at 100 Pa, and then can't return to the gas within a second. A form that loses an H to a metal, or an acidic one to a bare metallic nitride's N or a metal's adsorbed O (whose hop to the metal is assumed), stays instead unless it's over 0.2 eV uphill in free energy, with that H adsorbed or gone as H₂ at 0.1 Pa, and always where we lack the H's energy. The layer is then taken to be complete, unless heat removes one of its molecules, or takes one over the top of a scission on a metal (other than a β hydrogen's), within a second, which may only thin it, and the precursor then has no rate. Nor has it where a form that wouldn't last crosses such a top, or loses one of two fragments other than H, sooner than it returns to the gas. Otherwise, where no form stays the surface is taken to be clean, though a few molecules may still break there, and where only another form does, whose layer wasn't calculated, the precursor has no rate. A layer is full by our own cut-off on what a further molecule gains, and a missing molecule's site is as it was before the inhibitor came. Further bonds, cross-links and reactions of a molecule's leftover ligands are left out, and only a few sorts of loss were searched. A form that has given off a by-product is assumed not to return, though on a hydroxylated oxide it might, by taking a neighbouring OH's proton.", "the_inhibitor's_fate": {"Ru(0001)": {"r²SCAN+rVV10": ["thins or decomposes", "thins or decomposes", "thins or decomposes"], "rev-vdW-DF2": ["thins or decomposes", "thins or decomposes", "thins or decomposes"], "optB88-vdW": ["thins or decomposes", "thins or decomposes", "thins or decomposes"]}, "SiOCH": {"r²SCAN+rVV10": ["reacts too slowly to stay", "reacts too slowly to stay", "reacts too slowly to stay"], "rev-vdW-DF2": ["reacts too slowly to stay", "reacts too slowly to stay", "reacts too slowly to stay"], "optB88-vdW": ["reacts too slowly to stay", "reacts too slowly to stay", "reacts too slowly to stay"], "HSE06-D3(BJ)": ["reacts too slowly to stay", "reacts too slowly to stay", "reacts too slowly to stay"], "ωB97M-V": ["reacts too slowly to stay", "reacts too slowly to stay", "reacts too slowly to stay"]}}, "log10_of_the_precursor's_uptake_on_Ru(0001)_over_that_on_SiOCH": {"without the inhibitor": {"r²SCAN+rVV10": [13.2, 11.5, 10.2], "rev-vdW-DF2": [13.8, 11.9, 10.6], "optB88-vdW": [12.0, 10.5, 9.5], "spread": [1.8, 1.4, 1.1]}}, "at_250_C": {"the inhibitor": "By r²SCAN+rVV10, on Ru(0001) the inhibitor thins or decomposes, and on SiOCH it reacts too slowly to stay. On Ru(0001) heat breaks up a better-held molecule of the layer in very roughly 10^-6 s (C₆H₁₃S* → C₆H₁₃* + S*, +0.1 eV), though its fragments may rejoin. What that leaves can differ from the calculated gap.", "without the inhibitor": "By r²SCAN+rVV10, on Ru(0001) the precursor binds by 4.8 eV and stays, and is assumed to be taken up at every collision, which is an upper limit, as any barrier on its way in is left out. On SiOCH the precursor is taken up by reacting (C–H* + RuO₄ → C–(RuO₄·H)*), at about 10^-7 s⁻¹. On SiOCH a reaction whose path wasn't found could be faster. Its calculated uptake is at least tenfold faster on Ru(0001) by all 3 methods."}}, "run_times": {"about": "Measured hours of all the calculations that this pair draws on, most of which other records share. A card is a GPU.", "programs": ["dft", "dft", "PET-MAD-S 1.6.0", "dft-python", "simple-dftd3 1.7"], "r²SCAN+rVV10": {"core_hours": 1977.99}, "rev-vdW-DF2": {"core_hours": 259.03}, "optB88-vdW": {"core_hours": 341.71}, "HSE06-D3(BJ)": {"core_hours": 0.89, "card_hours": 0.1}, "ωB97M-V": {"core_hours": 4.12, "card_hours": 0.19}, "searches, and other runs": {"core_hours": 757.95, "card_hours": 0.21}}}